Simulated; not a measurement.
{"what": "The passage of one Br atom through monolayer 1H-MoS₂ with two S vacancies, one in each face and as close as they can be.", "series": ["Non-metal atoms through monolayer 1H-MoS₂ with two S vacancies, one in each face and as close as they can be (the atom changes)", "Br atoms through openings in monolayer 1H-MoS₂ (the opening changes)", "Br atoms through sheets with two chalcogen vacancies, one in each face and as close as they can be (the sheet changes)"], "method": "Plane-wave PAW DFT in VASP 6.6.1, with Gaussian smearing of 0.01 eV, and a correction of the energy for the cell's dipole. Structures, and every value that names no other method, are from r²SCAN+rVV10 on Γ alone, at its own lattice constant. Structures, paths and vibrations are on quicker settings (450 eV, coarser grids and softer datasets), and the values under energies are single points at 500 eV. At each minimum and top the next lower total moment was tried too. So was the next higher, if the free guest and the empty sheet have that much, if moments were opposed, or if the gap for turning a spin was under 1.2 eV. Where a low-lying state had two or more unpaired electrons on separate atoms, one start with those opposed was tried as well. The values of HSE06+D3(BJ), rev-vdW-DF2, RPBE+D3(0) are single points at those structures, from r²SCAN+rVV10's lowest spin state and any of another total within 0.4 eV, and not their own minima or saddles. D3 is added by the library dftd3, with no three-body term. Each value under energies includes the change that r²SCAN+rVV10 gave on a shifted 2×2 k-mesh. The periodic cell is neutral, with one guest, and the sheet free-standing, with no substrate or field. Spin is collinear, with no spin–orbit coupling. Energies are static, with no zero-point or thermal terms, except where they say so.", "search": "The learned potential PET-MAD-S 1.6 proposed the structures: it dropped the atom on up to ten spots of each face (or of one, where they're alike) and put it at 16 random places in the sheet, all within 2.4 Å of the defect's middle, and relaxed 9 ways through, of which 2 had their minima relaxed in DFT. The minima and tops given here were then relaxed in r²SCAN+rVV10, with every atom free and the cell fixed, by our own optimiser. A hop's images were roughly relaxed across it, each with a spring to its proposed place, and its saddle was then converged with no spring. A saddle's order was tested only in the guest's own vibrations. The atom was also dropped into the widest channel in r²SCAN+rVV10 itself, and straight over the potential's best landing if that lay within the sheet and no other drop had reached it. The path is the lowest over all those hops, which may be joined through copies by symmetry. Hops that looked far lower than the highest weren't climbed. No path was tried on which the atom stays behind in place of one of the sheet's, or carries one away, so a lower route may exist.", "lab_check": "This kind missed its only measured barrier: r²SCAN+rVV10 gives 4.2 eV for H through flat graphene, four times the 1.0 eV that one lab infers for it (Sun et al., arXiv:1912.09220), perhaps of another process. H's binding to graphene is within 3% of a value inferred from its lifetime on graphite, and Si's bond in graphene's vacancy within 4% of its imaged length. Six of seven observed sites or moments are right. The exception is H on h-BN, which is seen on B in a thin film, and here rests unbonded. Nothing is checked for the chalcogenides, or for a barrier at a defect.", "known_errors": "The search can miss a lower path or minimum. Two random cases that were searched again, harder and from another seed, gave the same within 1 meV, which is too few to say how often. The cell's size is still untested for atoms. The other functionals are at the main one's lattice constant, so part of their spread is strain. In graphene and h-BN, RPBE gains about 0.8 eV for each Å by which the sheet's bonds lengthen in all, which can be most of a low barrier, and rev-vdW-DF2 a third of that. ", "definitions": "A minimum counts if the guest has pulled none of the sheet's atoms from its place and lies within 3.2 Å of the defect's axis, or else only where no other was found. A landing is the lowest such one that an atom dropped from that side relaxed into, which can lie within the sheet, or any lower one on the paths at over 2.1 Å from the middle on that side, if the way from there has the same top. A barrier is the path's top over that landing, so it leaves out the energy to get away again afterwards. The binding energy is the free atom's and the empty sheet's, less that of the deepest minimum that counts, which needn't lie on the path. A height is over the sheet's middle plane, as that lies about the atom.", "empty_sheet": {"cell": "Mo27S52", "lattice_constant_A": 3.176, "faces_are_alike": true, "widest_straight_channel_radius_to_the_nuclei_A": 1.73, "cell_moment_muB": 0, "gap_between_the_cells_levels_at_Γ_eV": {"r²SCAN+rVV10": 1.19, "HSE06+D3(BJ)": 1.69}, "about": "It was relaxed from the lowest form that an earlier search, in our DFT code, had found from starts near the plain cut. One whose atoms have hopped to other sites could be lower.", "largest_move_as_the_opening_relaxed_A": 0.19}, "free_atom_moment_muB": {"r²SCAN+rVV10": 1.0, "HSE06+D3(BJ)": 1.0, "rev-vdW-DF2": 1.0, "RPBE+D3(0)": 1.0}, "outcome": "In r²SCAN+rVV10 the top lies 0.8 eV over the free atom, so a landed atom leaves the sheet more easily than it passes, unless leaving has as high a barrier, which wasn't calculated.", "energies": {"barrier_from_above_eV": {"r²SCAN+rVV10": 3.97, "HSE06+D3(BJ)": 3.49, "rev-vdW-DF2": 3.88, "RPBE+D3(0)": 4.04}, "binding_energy_eV": {"r²SCAN+rVV10": 3.14, "HSE06+D3(BJ)": 3.7, "rev-vdW-DF2": 3.06, "RPBE+D3(0)": 2.69}, "top_over_the_free_atom_eV": {"r²SCAN+rVV10": 0.83, "HSE06+D3(BJ)": -0.21, "rev-vdW-DF2": 0.82, "RPBE+D3(0)": 1.35}, "deepest_minimum_over_half_a_molecule_of_Br₂_eV": {"r²SCAN+rVV10": -1.99, "HSE06+D3(BJ)": -2.55, "rev-vdW-DF2": -1.82, "RPBE+D3(0)": -1.58}, "top_over_half_a_molecule_of_Br₂_eV": {"r²SCAN+rVV10": 1.98, "HSE06+D3(BJ)": 0.94, "rev-vdW-DF2": 2.06, "RPBE+D3(0)": 2.47}, "deepest_minimum_over_an_adatom_on_the_perfect_sheet_eV": {"r²SCAN+rVV10": -2.43, "HSE06+D3(BJ)": -2.97, "rev-vdW-DF2": -2.23, "RPBE+D3(0)": -1.97}, "top_over_an_adatom_on_the_perfect_sheet_eV": {"r²SCAN+rVV10": 1.54, "HSE06+D3(BJ)": 0.53, "rev-vdW-DF2": 1.65, "RPBE+D3(0)": 2.07}}, "agreement": {"barrier_from_above": "The 4 functionals span 0.55 eV (14% of r²SCAN+rVV10's value), and agree on the sign.", "binding_energy": "The 4 functionals span 1.01 eV (32% of r²SCAN+rVV10's value), and agree on the sign.", "top_over_the_free_atom": "The 4 functionals span 1.56 eV (188% of r²SCAN+rVV10's value), and differ in sign."}, "the_guest's_vibrations_per_cm": {"about": "Harmonic, and negative where imaginary. The sheet is held still, so the top's lowest, which is taken as the one along the path, can be real. Those under about 100, or 200 for H, are within the noise.", "at_the_landing_from_above": [174, 177, 179], "at_the_top": [-40, 249, 262]}, "what_zero_point_energy_would_add_to_the_barrier_eV": 0.0, "rates": {"about": "Passages a second of an atom at the upper landing, by harmonic transition-state theory with no tunnelling: the prefactor times exp(−barrier/kT). The prefactor has only the guest's own vibrations and zero-point energy, with the sheet held still and soft or imaginary modes taken as at least 50 cm⁻¹, so it's rough, by a factor of ten or more. It leaves out getting away on the far side, and the atom's leaving, pairing or etching the sheet by easier ways.", "at_25_C": {"log10_of_the_prefactor_per_s": 12.4, "log10_of_the_rate_per_s": {"r²SCAN+rVV10": -54.7, "HSE06+D3(BJ)": -46.6, "rev-vdW-DF2": -53.2, "RPBE+D3(0)": -55.9}, "spread_in_decades": 9.3}, "at_400_C": {"log10_of_the_prefactor_per_s": 12.4, "log10_of_the_rate_per_s": {"r²SCAN+rVV10": -17.3, "HSE06+D3(BJ)": -13.7, "rev-vdW-DF2": -16.6, "RPBE+D3(0)": -17.8}, "spread_in_decades": 4.1}}, "landing_from_above": {"height_A": 1.92, "nearest_neighbours_A": {"Mo": [2.57, 2.57, 2.57]}, "moment_in_the_guest's_paw_sphere_muB": 0.01, "guest_bader_charge_e": -0.38, "largest_move_of_a_sheet_atom_A": 0.25, "cell_moment_muB": {"r²SCAN+rVV10": 1.0, "HSE06+D3(BJ)": 1.0, "rev-vdW-DF2": 1.0, "RPBE+D3(0)": 1.0}, "largest_opposed_moments_in_the_atoms'_spheres_muB": {"r²SCAN+rVV10": [0.52, -0.15], "HSE06+D3(BJ)": [0.63, -0.3]}, "gap_between_the_cells_levels_at_Γ_eV": {"r²SCAN+rVV10": 0.57, "HSE06+D3(BJ)": 1.28}}, "top_of_the_path": {"height_A": 0.0, "nearest_neighbours_A": {"Mo": [2.39, 2.4, 2.59]}, "moment_in_the_guest's_paw_sphere_muB": 0.03, "guest_bader_charge_e": -0.48, "largest_move_of_a_sheet_atom_A": 1.46, "sheet_bonds_opened": ["Mo–Mo from 2.84 to 4.49 Å", "Mo–Mo from 2.84 to 3.74 Å", "Mo–Mo from 2.84 to 4.50 Å"], "sheet_bonds_made": ["Mo–S from 4.15 to 2.62 Å", "Mo–S from 4.15 to 2.62 Å"], "cell_moment_muB": {"r²SCAN+rVV10": 1.0, "HSE06+D3(BJ)": 1.0, "rev-vdW-DF2": 1.0, "RPBE+D3(0)": 1.0}, "largest_opposed_moments_in_the_atoms'_spheres_muB": {"r²SCAN+rVV10": [0.55, -0.12], "HSE06+D3(BJ)": [1.06, -0.3]}, "gap_between_the_cells_levels_at_Γ_eV": {"r²SCAN+rVV10": 0.42, "HSE06+D3(BJ)": 0.95}, "energy_of_deforming_the_sheet_alone_eV": 5.06}, "path": {"about": "From above to below, in r²SCAN+rVV10 on the quicker settings and the coarser mesh. Energies count from the landing from above, and the images' include the smearing's entropy. Images are only roughly relaxed, on springs, and can lie a few per cent over a saddle. Of two humps in a hop that mirror each other only one was climbed.", "steps": [{"minimum_eV": 0.0, "height_A": 1.92, "nearest_neighbours_A": {"Mo": [2.57, 2.57, 2.57]}}, {"hop": "climbed", "top_eV": 3.82, "images_height_A": [1.92, 1.58, 1.36, 1.25, 0.76, -0.0, -0.76, -1.25, -1.35, -1.58, -1.92], "images_eV": [0.0, 0.58, 2.26, 3.14, 3.53, 3.82, 3.53, 3.14, 2.25, 0.58, 0.0], "images_cell_moment_muB": [1.0, 1.0, 1.0, 1.0, 1.0, 1.0, 1.0, 1.0, 1.0, 1.0, 1.0]}, {"minimum_eV": 0.0, "height_A": -1.92, "nearest_neighbours_A": {"Mo": [2.57, 2.57, 2.57]}}], "crosses_this_far_from_the_axis_A": 0.5, "higher_paths_tops_eV": [4.05]}, "structures": {"about": "Cartesian positions in Å, from r²SCAN+rVV10, of the guest and then of 24 of the sheet's atoms about its way.", "cell": [[14.29, 8.25, 0.0], [-14.29, 8.25, 0.0], [0.0, 0.0, 17.0]], "empty": ["Mo 3.12 -1.80 0.00", "Mo 1.42 0.82 0.00", "S 3.05 0.02 1.56", "S 3.05 0.02 -1.56", "Mo 4.72 0.92 0.00", "Mo -1.42 0.82 0.00", "Mo -3.15 3.62 0.00", "S -1.54 2.63 1.56", "S -1.54 2.63 -1.56", "Mo 0.00 3.60 0.00", "S 1.54 2.63 1.56", "S 1.54 2.63 -1.56", "Mo 3.15 3.62 0.00", "Mo -1.56 -4.54 0.00", "Mo -3.12 -1.80 0.00", "S -1.51 -2.65 1.56", "S -1.51 -2.65 -1.56", "Mo 1.56 -4.54 0.00", "Mo 0.00 -1.64 0.00", "S 1.51 -2.65 1.56", "S 1.51 -2.65 -1.56", "Mo -4.72 0.92 0.00", "S -3.05 0.02 1.56", "S -3.05 0.02 -1.56"], "landing_from_above": ["Br -0.02 -0.01 1.98", "Mo 3.15 -1.83 0.05", "Mo 1.52 0.88 0.12", "S 3.20 0.02 1.61", "S 3.04 0.00 -1.50", "Mo 4.74 0.92 -0.01", "Mo -1.55 0.96 0.16", "Mo -3.17 3.67 0.01", "S -1.63 2.81 1.64", "S -1.54 2.67 -1.50", "Mo -0.01 3.64 0.05", "S 1.62 2.76 1.61", "S 1.52 2.64 -1.50", "Mo 3.17 3.65 -0.01", "Mo -1.58 -4.58 0.01", "Mo -3.15 -1.82 0.04", "S -1.60 -2.79 1.62", "S -1.50 -2.66 -1.48", "Mo 1.59 -4.58 0.01", "Mo 0.05 -1.82 0.16", "S 1.62 -2.81 1.64", "S 1.54 -2.67 -1.50", "Mo -4.75 0.92 0.01", "S -3.22 0.01 1.62", "S -3.05 0.03 -1.48"], "top_of_the_path": ["Br -0.44 0.25 0.00", "Mo 3.12 -1.80 0.00", "Mo 1.79 1.12 0.00", "S 3.18 0.02 1.58", "S 3.18 0.02 -1.58", "Mo 4.80 0.86 0.00", "Mo -2.68 1.55 0.00", "Mo -3.05 4.00 0.00", "S -1.50 2.93 1.58", "S -1.50 2.93 -1.58", "Mo 0.14 3.79 0.00", "S 1.65 2.85 1.61", "S 1.65 2.85 -1.61", "Mo 3.22 3.71 0.00", "Mo -1.60 -4.64 0.00", "Mo -3.21 -2.02 0.00", "S -1.65 -2.86 1.61", "S -1.64 -2.86 -1.61", "Mo 1.65 -4.59 0.00", "Mo -0.08 -2.12 0.00", "S 1.57 -2.77 1.59", "S 1.57 -2.77 -1.58", "Mo -4.99 0.64 0.00", "S -3.28 -0.16 1.58", "S -3.28 -0.16 -1.58"]}, "run_times": ["r²SCAN+rVV10 relaxations of the perfect sheet's unit in VASP, at eight lattice constants (3 atoms): 1,317 s on 8 vCPUs (AMD EPYC).", "r²SCAN+rVV10 relaxation in VASP, with any trials of other spin states, 5 runs (79 to 80 atoms): 935 to 7,511 s each on 32 vCPUs (AMD EPYC, Intel Xeon).", "a search for resting places and paths, by the learned potential PET-MAD-S 1.6 (80 atoms): 805 s on 8 vCPUs (AMD EPYC).", "r²SCAN+rVV10 relaxation of one image across its path, in VASP, 17 runs (80 atoms): 2,014 to 10,936 s each on 16 vCPUs (AMD EPYC, Intel Xeon).", "r²SCAN+rVV10 search for a saddle in VASP, with the guest's vibrations and any trials of other spin states there, 2 runs (80 atoms): 3,962 to 6,725 s each on 32 vCPUs (Intel Xeon).", "single points in VASP, with any trials of other spin states, by r²SCAN+rVV10, rev-vdW-DF2, RPBE+D3(0), 3 runs (79 to 80 atoms): 5,588 to 17,690 s each on 16 vCPUs (AMD EPYC, Intel Xeon).", "single points in VASP, with any trials of other spin states, by r²SCAN+rVV10, HSE06+D3(BJ), 3 runs (79 to 80 atoms): 3,960 to 20,071 s each on 32 vCPUs (AMD EPYC, Intel Xeon).", "single points in VASP, with any trials of other spin states, by r²SCAN+rVV10 (79 atoms): 9,474 s on 16 vCPUs (AMD EPYC).", "the guest's vibrations by finite differences, in r²SCAN+rVV10, in VASP (80 atoms): 3,550 s on 16 vCPUs (Intel Xeon).", "single points in VASP, with any trials of other spin states, by r²SCAN+rVV10, rev-vdW-DF2, RPBE+D3(0), 2 runs (1 to 2 atoms): 241 to 790 s each on 8 vCPUs (AMD EPYC, Intel Xeon).", "single points in VASP, with any trials of other spin states, by r²SCAN+rVV10, HSE06+D3(BJ), 2 runs (1 to 2 atoms): 158 to 565 s each on 8 vCPUs (AMD EPYC, Intel Xeon).", "single points in VASP, with any trials of other spin states, by r²SCAN+rVV10 (1 atoms): 458 s on 8 vCPUs (AMD EPYC).", "r²SCAN+rVV10 relaxation in VASP, with any trials of other spin states (2 atoms): 178 s on 8 vCPUs (AMD EPYC)."]}